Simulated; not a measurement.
{"material": "amorphous HfO₂", "defect": "La in place of Hf", "method": "These results are calculated by density functional theory, in the hybrid HSE06 unless a key names another functional. The film is modelled by 6 periodic cells, with no surface, which were chosen from 12 for a low energy and a wide gap. First the learned potential PET-MAD-S 1.6 quenched them from the melt at about 70 K/ps, with springs to keep hot anions from pairing. r²SCAN then aged each by keeping whichever of over 100 local disturbances lowered it, and r²SCAN+rVV10 relaxed it to zero stress. Plain r²SCAN then relaxed its atoms once more. Each site is a random Hf atom of a cell. The film only relaxes about the defect, and isn't melted or annealed with it, so an impurity that was there during growth may be bonded otherwise. Our plane-wave PAW DFT code relaxed each charge at fixed volume and spin, first in r²SCAN (500 eV) from distorted starts and from the neighbouring charges' structures, and then in HSE06 (450 eV) from the best of those, at Γ. Spin–orbit coupling and zero-point motion are left out. Charged cells have Kumagai and Oba's correction, and vertical levels that of Gake et al., both in our own code, with the film's dielectric constants from perturbation theory in r²SCAN, at Γ in one to three of its cells.", "known_error": "In our tests, mostly on vacancies, H and main-group guests in oxides and nitrides, a site's thermodynamic level in HSE06 moved by 0.05 eV in VASP at the same structures (root mean square), by 0.2 in a cell four times as large, and by 0.2 with 60% more starts, which moved a mean of six sites by 0.1. Most hardly moved, and a few by 1 eV or more. Those starts moved HSE06's vertical levels by 0.4 eV, and formation energies in both HSE06 and r²SCAN by 0.2, apart from two sites in Si₃N₄. Where we compared them, HSE06's gaps of such cells lay from about 1.5 eV under measured ones (SiO₂ and AlN) to about 1 over (Nb₂O₅), so whether a level near an edge is in a real film's gap isn't settled.", "check_against_measurements": "In HSE06, eleven vertical levels in amorphous oxides were 0.9 eV from measured absorption, photoemission and detrapping energies (root mean square), which misses our bar of 0.6, though an absorption also has the attraction that these leave out. The error in a change was 1.2 eV, against 2.1 for predicting none. HSE06's thermodynamic levels in two silicate glasses failed against redox potentials in melts: under 80% of pairs were in order, and changes were worse than predicting none. A melt compensates each charge and these cells don't, and the errors follow the defect's charge, by about 1 eV for each unit.", "definitions": "A level is the Fermi level at which two relaxed charges are equal in energy, whatever barrier lies between them. A vertical level keeps the atoms of its first charge, and has no attraction between electron and hole. Each method's edges are its own highest filled and lowest empty levels of the same cell with nothing added. They can be tail states, and they and the film's own traps can lie on the miscoordinated atoms that a fast quench leaves. U is the level at which a charge gains an electron less that at which it loses one. It is given only at sites where every carrier is on or beside the defect, and the spin on the La changes in both steps with no bond between anions made or broken, so its mean needn't be the difference of the mean levels. A carrier counts as spread if under about half of it lies in a sphere of 15 atoms' volume. So small a cell can't hold a shallow, hydrogen-like state. A state with no unpaired electron is spin-restricted. Each method has its own state of each charge, which is the lowest that it found, except that one with a spread carrier has to be 0.7 eV lower to count, and one with a carrier trapped elsewhere 0.5 eV. Charges that weren't tried can be lower, as the film itself can trap further carriers. A bond is any contact within 0.45 Å of the covalent radii's sum that no third atom bridges at over 80°. Formation energies have the Fermi level at the method's own valence edge, and exchange atoms with double hcp La and hcp Hf. They leave out what the glass itself gained, where undoing the defect shows a gain. If the La held all the change, its formal valence would be the charge plus 4. An atom's spin or share is that in its Voronoi cell.", "charges_tried": ["0", "−1"], "site": "5 of 6", "place_angstrom": [8.52, 8.48, 0.38], "bonds_of_the_Hf_that_was_there_in_r2scan": "O at 2.09, O at 2.10, O at 2.11, O at 2.12, O at 2.14, O at 2.16, O at 2.22 Å", "the_host_cells_atoms_by_number_of_bonds_in_r2scan": {"Hf": {"5": 1, "6": 17, "7": 16, "8": 1, "9": 1}, "O": {"2": 2, "3": 48, "4": 22}}, "structure_before_relaxing_made_from_the_r2scan_host": {"lattice_angstrom": [[11.121, 0.202, -0.323], [0.203, 11.042, -0.149], [-0.323, -0.149, 10.817]], "positions_angstrom": {"Hf1": [4.98, 5.27, 3.17], "Hf2": [10.66, 5.91, 9.07], "Hf3": [10.78, 9.32, 4.62], "Hf4": [8.72, 0.39, 9.89], "Hf5": [2.32, 7.56, 9.04], "Hf6": [1.1, 0.61, 3.82], "Hf7": [5.89, 2.84, 9.09], "Hf8": [9.4, 3.11, 7.99], "Hf9": [2.0, 3.44, 8.98], "Hf10": [10.93, 4.09, 4.29], "Hf11": [3.6, 10.79, 1.56], "Hf12": [7.27, 9.58, 3.83], "Hf13": [7.41, 6.51, 8.43], "Hf14": [3.95, 2.83, 0.96], "Hf15": [3.06, 3.45, 5.33], "Hf16": [5.07, 8.08, 0.46], "Hf17": [4.77, 7.04, 6.09], "Hf18": [9.9, 5.91, 1.85], "Hf19": [1.32, 6.04, 6.31], "Hf20": [1.15, 1.34, 0.29], "Hf21": [9.69, 2.65, 1.61], "Hf22": [2.74, 8.35, 3.7], "Hf23": [10.43, 8.99, 8.41], "Hf24": [6.66, 0.23, 1.15], "Hf25": [2.11, 5.66, 0.87], "Hf26": [8.87, 1.4, 5.24], "Hf27": [3.83, 10.67, 5.91], "Hf28": [0.79, 0.04, 7.75], "Hf29": [7.2, 9.42, 6.94], "Hf30": [5.41, 1.33, 4.02], "Hf31": [6.93, 5.32, 0.62], "Hf32": [4.43, 10.72, 9.2], "Hf33": [6.43, 3.91, 5.71], "Hf34": [0.59, 8.79, 1.26], "Hf35": [8.18, 6.65, 5.09], "O36": [8.67, 4.35, 1.07], "O37": [10.14, 7.97, 1.64], "O38": [5.57, 1.1, 10.1], "O39": [9.6, 5.77, 3.84], "O40": [1.12, 7.64, 5.08], "O41": [0.56, 7.69, 10.29], "O42": [5.56, 6.47, 1.66], "O43": [5.19, 10.17, 0.38], "O44": [9.01, 8.42, 4.2], "O45": [1.25, 2.38, 4.8], "O46": [3.94, 3.25, 9.78], "O47": [5.96, 7.8, 7.59], "O48": [0.91, 9.47, 3.23], "O49": [6.46, 4.76, 9.46], "O50": [1.7, 5.43, 9.55], "O51": [2.92, 0.15, 7.9], "O52": [0.31, 6.98, 7.92], "O53": [10.58, -0.02, 9.11], "O54": [3.12, 10.57, 3.61], "O55": [3.07, 6.75, 7.3], "O56": [9.07, 7.45, 9.44], "O57": [3.5, 6.95, 0.02], "O58": [9.49, 2.67, 3.74], "O59": [3.82, 1.52, 5.39], "O60": [0.0, 3.83, 8.78], "O61": [4.81, 3.33, 3.99], "O62": [5.56, 10.47, 4.6], "O63": [1.73, 7.18, 2.15], "O64": [0.06, 5.55, 0.54], "O65": [4.97, 1.23, 2.02], "O66": [7.13, 9.21, 1.81], "O67": [4.55, 5.03, 5.66], "O68": [10.21, 1.58, 6.78], "O69": [8.44, 3.38, 6.28], "O70": [6.57, 8.01, 5.03], "O71": [6.51, 7.24, 10.26], "O72": [10.36, 2.31, -0.39], "O73": [5.53, 10.49, 7.42], "O74": [10.8, 5.14, 6.0], "O75": [7.87, 2.03, 8.84], "O76": [2.0, 3.34, 0.27], "O77": [7.16, 0.42, 3.14], "O78": [8.53, 7.67, 6.91], "O79": [7.39, 10.06, 10.35], "O80": [1.75, 4.89, 4.66], "O81": [3.7, 8.69, 5.56], "O82": [8.36, -1.0, 8.35], "O83": [6.99, 5.67, 6.59], "O84": [2.42, 1.56, 2.18], "O85": [3.38, 4.58, 2.01], "O86": [4.05, 6.82, 4.01], "O87": [1.18, 1.61, 9.02], "O88": [6.84, 5.29, 4.09], "O89": [5.77, 3.83, 1.31], "O90": [3.92, 8.78, 2.04], "O91": [2.39, 3.99, 7.09], "O92": [8.87, 5.04, 8.53], "O93": [8.27, 1.39, 0.86], "O94": [10.12, 9.84, -0.04], "O95": [8.08, 10.58, 5.48], "O96": [11.11, 1.24, 1.8], "O97": [1.44, 9.28, 8.47], "O98": [1.82, 10.35, 0.72], "O99": [5.49, 3.0, 7.24], "O100": [10.67, 9.74, 6.53], "O101": [1.69, 10.79, 5.66], "O102": [6.91, 2.06, 5.01], "O103": [10.45, 11.26, 4.11], "O104": [3.31, 0.96, -0.1], "O105": [8.13, 6.72, 1.45], "O106": [3.96, 8.71, 9.39], "O107": [11.02, 4.19, 2.27], "La108": [8.52, 8.48, 0.38]}}, "gap_in_hse06_ev": 5.72, "gap_in_r2scan_ev": 4.56, "levels": [{"charges": "0/−1", "above_valence_edge_in_hse06_ev": 0.97, "below_conduction_edge_in_hse06_ev": 4.75, "above_valence_edge_in_r2scan_ev": 0.31, "notes_on_hse06": ["Here the spin changes on the atoms beside the La, and hardly on the La itself."]}], "vertical_levels": [{"from_charge": "0", "to_charge": "−1", "above_valence_edge_in_hse06_ev": 2.87, "below_conduction_edge_in_hse06_ev": 2.85}], "states_in_hse06": [{"charge": "0", "unpaired_electrons": 1, "carriers": "on or beside the defect", "lowest_of_the_charges_tried_at_fermi_levels": "below 0.97 eV", "formation_energy_in_r2scan_ev": 3.65, "bonds_of_the_added_La": "O at 2.25, O at 2.34, O at 2.36, O at 2.42, O at 2.44, O at 2.45, O at 2.58, O at 3.00 Å", "atoms_with_most_spin": [{"atom": "O105", "spin": 0.64, "from_the_added_atom_angstrom": 2.6, "bonds": "Hf at 2.05, Hf at 2.11, La at 2.58 Å"}, {"atom": "O36", "spin": 0.29, "from_the_added_atom_angstrom": 4.0, "bonds": "Hf at 2.07, Hf at 2.12, Hf at 2.15 Å"}], "other_minima": [{"uncorrected_energy_over_this_in_hse06_ev": -0.23, "unpaired_electrons": 1, "carriers": "some trapped elsewhere in the film"}, {"uncorrected_energy_over_this_in_hse06_ev": -0.06, "unpaired_electrons": 1, "carriers": "some trapped elsewhere in the film"}, {"uncorrected_energy_over_this_in_hse06_ev": 0.28, "unpaired_electrons": 1, "carriers": "some trapped elsewhere in the film"}], "unpaired_electrons_tried_in_either_method": [1], "starts": {"HSE06": 4, "r²SCAN": 11}, "largest_force_ev_per_angstrom": 0.047, "relaxed_positions_of_atoms_that_moved_over_0.15_angstrom": {"Hf3": [10.7, 9.13, 4.37], "Hf4": [8.68, 0.7, 9.51], "Hf8": [9.43, 3.52, 7.42], "Hf9": [1.93, 3.27, 9.0], "Hf10": [10.74, 3.85, 4.48], "Hf11": [3.77, 10.82, 1.55], "Hf12": [7.14, 9.42, 3.79], "Hf18": [10.17, 6.02, 2.07], "Hf21": [9.68, 2.82, 1.53], "Hf23": [10.18, 8.92, 8.21], "Hf24": [6.78, 0.79, 1.08], "Hf26": [8.76, 1.13, 4.81], "Hf28": [0.82, -0.17, 7.74], "Hf29": [7.05, 9.38, 6.91], "Hf33": [6.31, 4.02, 5.65], "Hf34": [0.81, 8.77, 1.14], "Hf35": [8.15, 6.48, 5.16], "O36": [8.84, 4.73, 1.04], "O37": [10.38, 8.07, 1.79], "O38": [5.88, 1.0, 9.84], "O39": [9.84, 5.83, 4.09], "O41": [0.92, 7.32, 10.5], "O43": [5.51, 10.28, 0.36], "O44": [8.87, 8.29, 4.12], "O47": [5.85, 7.9, 7.72], "O50": [1.71, 5.28, 9.43], "O51": [2.88, -0.01, 7.94], "O53": [10.09, 0.1, 8.3], "O55": [2.94, 6.68, 7.23], "O56": [9.17, 7.34, 9.36], "O57": [3.72, 6.79, -0.13], "O58": [9.23, 2.62, 3.49], "O60": [-0.15, 3.64, 8.98], "O65": [5.02, 1.34, 2.11], "O66": [6.78, 8.86, 1.96], "O67": [4.37, 5.04, 5.51], "O68": [10.02, 2.18, 5.97], "O69": [8.37, 4.39, 5.84], "O70": [6.5, 8.03, 5.16], "O72": [10.33, 2.01, -0.33], "O74": [10.89, 4.8, 6.29], "O75": [8.0, 2.31, 8.44], "O79": [8.24, 10.78, 11.08], "O80": [1.59, 4.82, 4.8], "O82": [7.96, -1.22, 8.64], "O83": [6.52, 5.81, 6.68], "O86": [4.15, 6.94, 4.0], "O87": [1.11, 1.37, 9.12], "O88": [6.73, 5.44, 4.08], "O89": [5.68, 3.94, 1.39], "O90": [3.83, 8.81, 1.9], "O91": [2.47, 3.57, 7.14], "O92": [8.84, 5.16, 8.39], "O93": [7.83, 2.39, 0.73], "O94": [10.65, 9.66, -0.56], "O96": [11.14, 1.39, 1.87], "O97": [1.24, 9.2, 8.61], "O100": [10.71, 9.53, 6.28], "O102": [6.98, 2.11, 5.2], "O103": [10.47, 11.09, 3.91], "O104": [3.49, 0.97, -0.07], "O105": [8.22, 6.56, 1.79], "O106": [3.86, 8.81, 9.54], "O107": [10.97, 4.17, 2.44], "La108": [8.62, 8.68, 0.38]}}, {"charge": "−1", "unpaired_electrons": 0, "lowest_of_the_charges_tried_at_fermi_levels": "above 0.97 eV", "formation_energy_in_r2scan_ev": 3.96, "correction_included_in_hse06_ev": 0.08, "bonds_of_the_added_La": "O at 2.27, O at 2.35, O at 2.36, O at 2.38, O at 2.40, O at 2.44, O at 2.45, O at 3.07 Å", "other_minima": [{"uncorrected_energy_over_this_in_hse06_ev": 0.12, "unpaired_electrons": 0}], "unpaired_electrons_tried_in_either_method": [0], "starts": {"HSE06": 2, "r²SCAN": 10}, "largest_force_ev_per_angstrom": 0.007, "relaxed_positions_of_atoms_that_moved_over_0.15_angstrom": {"Hf3": [10.7, 9.08, 4.3], "Hf4": [8.63, 0.66, 9.48], "Hf8": [9.43, 3.51, 7.41], "Hf9": [1.92, 3.23, 9.01], "Hf10": [10.72, 3.83, 4.45], "Hf11": [3.75, 10.83, 1.55], "Hf12": [7.16, 9.45, 3.82], "Hf18": [10.02, 5.94, 2.01], "Hf19": [1.17, 6.06, 6.27], "Hf20": [1.18, 1.35, 0.45], "Hf21": [9.56, 2.72, 1.53], "Hf23": [10.15, 8.89, 8.16], "Hf24": [6.78, 0.45, 1.18], "Hf26": [8.76, 1.11, 4.85], "Hf28": [0.79, -0.16, 7.72], "Hf29": [7.0, 9.34, 6.91], "Hf30": [5.53, 1.36, 4.12], "Hf31": [7.02, 5.42, 0.71], "Hf33": [6.3, 4.0, 5.67], "Hf34": [0.82, 8.73, 1.13], "Hf35": [8.14, 6.47, 5.14], "O36": [8.86, 4.54, 0.92], "O37": [10.45, 8.0, 1.83], "O38": [5.9, 0.95, 9.83], "O39": [9.81, 5.82, 4.07], "O40": [1.12, 7.56, 4.94], "O41": [0.94, 7.29, 10.48], "O43": [5.38, 10.24, 0.27], "O44": [8.85, 8.28, 4.12], "O47": [5.82, 7.87, 7.71], "O50": [1.7, 5.24, 9.42], "O53": [10.05, 0.06, 8.26], "O55": [2.91, 6.65, 7.19], "O56": [9.16, 7.31, 9.32], "O57": [3.72, 6.77, -0.18], "O58": [9.23, 2.6, 3.56], "O60": [-0.15, 3.62, 8.98], "O63": [1.96, 7.15, 2.15], "O66": [6.91, 9.35, 1.86], "O67": [4.37, 5.0, 5.55], "O68": [10.04, 2.12, 6.03], "O69": [8.37, 4.37, 5.84], "O72": [10.28, 1.95, -0.32], "O74": [10.88, 4.79, 6.28], "O75": [7.99, 2.32, 8.46], "O77": [7.31, 0.46, 3.26], "O79": [8.28, 10.71, 11.0], "O80": [1.6, 4.8, 4.79], "O82": [7.94, -1.25, 8.61], "O83": [6.53, 5.8, 6.67], "O87": [1.06, 1.35, 9.14], "O88": [6.73, 5.41, 4.07], "O89": [5.69, 4.03, 1.4], "O91": [2.47, 3.48, 7.14], "O92": [8.84, 5.14, 8.37], "O93": [7.73, 2.18, 0.98], "O94": [10.68, 9.59, -0.6], "O95": [8.04, 10.44, 5.49], "O97": [1.22, 9.19, 8.56], "O100": [10.7, 9.48, 6.23], "O102": [6.96, 2.09, 5.27], "O103": [10.44, 11.05, 3.91], "O104": [3.47, 1.0, -0.07], "O105": [8.2, 6.7, 1.75], "O106": [3.82, 8.8, 9.44], "O107": [10.89, 4.12, 2.44], "La108": [8.67, 8.61, 0.4]}}]}